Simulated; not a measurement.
{"formula": "Ca4AuInPb2", "space_group": "R-3m", "property": "band gap", "method": {"name": "HSE06, without phonons or spin–orbit coupling, but for the values that name the coupling", "program": "dft", "known_error": "In our tests HSE06 closed several narrow gaps, of up to 0.3 eV, and an optical one of 0.75 eV. A zero can also be false where the real crystal has a lower symmetry."}, "caution": "The crystal's structure or ground state is in some doubt; see the notes after the results.", "values": {"band_gap_eV": 0.0, "band_gap_with_spin_orbit_eV": 0.0}, "structure": {"cell": {"a": 5.409, "c": 26.416}, "sites": [["Ca", "6c", 0, 0, 0.1188], ["Ca", "6c", 0, 0, 0.3702], ["Au", "3a", 0, 0, 0], ["In", "3b", 0, 0, 0.5], ["Pb", "6c", 0, 0, 0.2458]], "relaxed_in": "r²SCAN", "starting_structure": "a calculated one from the Alexandria database"}, "ground_state": {"method": "r²SCAN", "program": "dft", "energy_above_hull_meV_per_atom": 22, "band_gap_eV": 0.0, "band_gap_with_spin_orbit_eV": 0.0, "magnetic_order": "none"}, "notes_on_the_results": {"notes": ["The valence and conduction bands overlap, by at least 0.16 eV.", "When HSE06 is made self-consistent with spin–orbit coupling, any gap is still under 0.05 eV.", "The remaining notes are on the crystal's structure and ground state.", "The ground state's bands, in r²SCAN, touch or overlap only slightly, and that functional can close a real gap.", "Spin–orbit coupling takes the ground state's density of states at the Fermi level from 0.12 to 0.15 per eV per atom."]}, "run_times": {"this_property": ["HSE06 single point with band energies (8 atoms, 64 k-points, bands at 8 k-points): 37 s on 16 vCPUs (Intel Xeon).", "HSE06+SOC single point with band energies (8 atoms, 64 k-points, bands at 3 k-points): 6.0 min on 16 vCPUs (Intel Xeon).", "Together these used 1.8 vCPU-hours."]}}